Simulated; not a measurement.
{"formula": "Ti3BiN", "space_group": "Cmcm", "property": "plasma frequency and Fermi velocity", "method": {"name": "r²SCAN", "program": "The DFT code and BoltzTraP2 26.3.1", "known_error": "In our tests on 28 metals, its plasma frequencies missed the measured ones by 13% in the median and were mostly too high, most of all in the magnets Fe and FeSn, at 1.7 and 2.6 times the measured."}, "notes": ["BoltzTraP2 interpolated the bands from 599 irreducible k-points. The sums over the Fermi surface are at 300 K, without spin–orbit coupling. The plasma frequency is Drude's, unscreened. All electrons are taken to have one mean free path λ, which isn't calculated. Correlations that make electrons heavier are left out."], "structure": {"cell": {"a": 3.218, "b": 12.563, "c": 7.921}, "sites": [["Ti", "4c", 0, 0.0434, 0.25], ["Ti", "8f", 0, 0.3994, 0.0621], ["Bi", "4c", 0, 0.7374, 0.25], ["N", "4a", 0, 0, 0]], "relaxed_in": "r²SCAN", "starting_structure": "a calculated one from the Open Quantum Materials Database"}, "values": {"plasma_frequency_eV": 3.12, "rms_fermi_velocity_1e5_m_per_s": 2.83, "resistivity_times_mean_free_path_1e-16_ohm_m2": 15.4, "lowest_plasma_frequency_eV": 2.26, "highest_plasma_frequency_eV": 4.19, "resistivity_times_mean_free_path_along_best_axis_1e-16_ohm_m2": 8.67, "resistivity_times_mean_free_path_along_worst_axis_1e-16_ohm_m2": 27.8}, "ground_state": {"method": "r²SCAN", "program": "dft", "energy_above_hull_meV_per_atom": 51, "magnetic_order": "none"}, "notes_on_the_results": {"notes": ["The plasma frequency is 4.19 eV along a, 2.56 along c and 2.26 along b, with a root mean square of 3.12. On their own k-mesh, these sums have 0.75 states per eV and atom at the Fermi level.", "The resistivity times λ is 8.67 × 10⁻¹⁶ Ω m² along a, 22.7 along c and 27.8 along b, with a harmonic mean of 15.4."]}, "run_times": {"this_property": ["r²SCAN single point with band energies, 5 runs (10 atoms, 288 k-points): from 10 s (bands at 96 k-points) to 14 s (bands at 599 k-points) on 16 vCPUs (AMD EPYC), summing to 59 s.", "BoltzTraP2, band interpolation and Boltzmann transport, 3 runs (10 atoms): from 3 s (8 bands, 96 irreducible k-points) to 4 s (9 bands, 599 irreducible k-points) on 4 vCPUs (AMD EPYC), summing to 11 s.", "Together these used 16 vCPU-minutes."]}}